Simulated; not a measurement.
{"formula": "BaSr12Ca6", "space_group": "R-3", "property": "surface energy and work function", "of": {"face": "(0 0 0 1)", "termination": "BaSr12Ca6, with BaSr12Ca6 at 3.44 Å beneath it as cut"}, "method": {"name": "r²SCAN on a slab", "program": "dft"}, "notes": ["The cut breaks 8.2 Sr–Ca (4.13 to 4.20 Å), 7.2 Sr–Sr (4.15 to 4.36 Å), 2.1 Ba–Sr (4.29 Å) and 2.1 Ca–Ca (4.19 Å) bonds per nm², for the two new faces together.", "The slab is bare and stoichiometric. A learned potential (PET-OMat) chose its cut and starting positions, from which r²SCAN relaxed it."], "caution": "Some of these results are doubtful; see the notes after them.", "structure": {"cell": {"a": 18.34, "c": 10.312}, "sites": [["Ba", "3a", 0, 0, 0], ["Sr", "18f", 0.0159, 0.1431, 0.6611], ["Sr", "18f", 0.0649, 0.5617, 0.6719], ["Ca", "18f", 0.0356, 0.2821, 0.3256]], "relaxed_in": "r²SCAN", "starting_structure": "a calculated one from the Alexandria database", "slab": {"atoms": 57, "thickness_A": 10.3, "surface_cell": {"a": 18.34, "b": 18.34, "gamma": 60.0}}}, "values": {"surface_energy_J_per_m2": null, "work_function_eV": null}, "ground_state": {"method": "r²SCAN", "program": "dft", "energy_above_hull_meV_per_atom": 31, "magnetic_order": "ferromagnetic", "kind_of_order_is_decided_in_this_method": false}, "notes_on_the_results": {"notes": ["The slab, or the cell that it's set against, may not have kept the crystal's state of spins and orbitals. So its figures are unreliable, and none is given as a value.", "The remaining notes are on the crystal's structure and ground state.", "The magnetic order is undecided, since a rougher run with opposed spins, which are slight within the atomic spheres, ended near or below parallel spins and wasn't followed up. DFT often gives a metal weak moments that the real one lacks, so this one's may not be real."], "on_the_method": {"known_error": "None applies, since it gives no value."}}, "run_times": {"this_property": ["The learned potential PET-OMat, first guess at the structure, which DFT may not use (19 atoms): 15 s on 4 vCPUs (Intel Xeon).", "The learned potential PET-OMat, screening and relaxations of candidate slabs, 4 runs: from 30 s (at most 96 atoms, 1 face) to 2.8 min (at most 96 atoms, 17 faces) on 16 vCPUs, summing to 6.6 min.", "r²SCAN relaxation in a fixed cell, 2 runs (57 atoms, spin-polarised, cell with vacuum, 4 steps): 3.2 min (4 k-points) and 24 min (8 k-points) on 16 vCPUs (AMD EPYC).", "r²SCAN relaxation in a fixed cell (76 atoms, 6 k-points, spin-polarised, cell with vacuum, 4 steps): 38 min on 32 vCPUs (Intel Xeon).", "r²SCAN single point, 9 runs (spin-polarised): from 4.1 min (57 atoms, 9 k-points, cell with vacuum) to 90 min (19 atoms, 285 k-points) on 16 vCPUs, summing to 5.2 h.", "Together these used 113 vCPU-hours.", "These runs were for 3 cuts of its faces together."]}}